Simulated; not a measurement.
{"title": "Co-reactant's ligand exchange, on α-cristobalite SiO₂(101) with 4.9 single silanols per nm²: first SiH₂(NHtBu)₂ binds at O–H and loses NHtBu as tBuNH₂; and in this step iPrOH replaces the grafted group's NHtBu with OiPr, releasing tBuNH₂", "sort": "co-reactant's ligand exchange", "process": "Steps of this sort occur in a co-reactant's half-cycle of atomic layer deposition. These molecules and this surface are one of many combinations that were calculated for comparison, and need not be a working process.", "equation": "O–SiH₂(NHtBu)* + iPrOH → O–SiH₂(OiPr)* + tBuNH₂", "notation": "A star marks what is bound to the surface. The atoms before a grafted atom count the surface's hydrogens that its ligands have taken, and it may be bonded to more. NHtBu is tert-butylamido.", "surface": "α-cristobalite SiO₂(101) with 4.9 single silanols per nm², carrying the product of O–H* + SiH₂(NHtBu)₂ → O–SiH₂(NHtBu)* + tBuNH₂. Its Si atom is bonded to one O of the face's own", "molecules": ["SiH₂(NHtBu)₂, bis(tert-butylamino)silane (BTBAS)", "iPrOH, isopropanol", "tBuNH₂, tert-butylamine"], "series": [{"series": "on α-cristobalite SiO₂(101) with 4.9 single silanols per nm²: first SiH₂L₂ binds at O–H and loses L as HL; and in this step iPrOH replaces the grafted group's L with OiPr, releasing HL", "what_changes": "the ligand L", "here": "NHtBu"}, {"series": "on α-cristobalite SiO₂(101) with 4.9 single silanols per nm²: first SiH₂(NHtBu)₂ binds at O–H and loses NHtBu as tBuNH₂; and in this step HY replaces the grafted group's NHtBu with Y, releasing tBuNH₂", "what_changes": "the molecule HY", "here": "iPrOH"}], "method": {"slab": "The slab was cut from the bulk crystal, with two sheets of tetrahedra. Its lowest layers are held at the bulk's places, and their cut bonds are capped with H. Its top was annealed with the learned potential PET-MAD-S 1.6, and r²SCAN+rVV10 then chose among several forms. The cell has r²SCAN+rVV10's own lattice constants. For this record DFT relaxed all but the 40 held atoms of the slab's 129 (Si₃₃C₄H₂₇NO₆₄), in a periodic cell of 12.86 by 12.86 Å at 99° (1.63 nm²) that is 25 Å high. Any DFT that went into making the slab beforehand, as for its lattice constants, was done in our DFT code, another plane-wave PAW code.", "dft": "Plane-wave PAW DFT in VASP 6.6.1, with a cutoff of 500 eV, the Γ point alone, Gaussian smearing of 0.01 eV and a dipole correction. Each gas is one molecule in a box, at the same cutoff. The PAW datasets are VASP's C_GW_new, H_GW, N_GW_new, O_GW_new and Si, whose projectors are applied in real space on slabs. Structures were converged on r²SCAN+rVV10's own forces, to 0.03 eV/Å unless a doubt says otherwise, by our optimiser, in which a learned potential only chooses the next point. Each energy is then a single point from a fresh start, with its total moment held at a whole number. Where a closed shell on a slab had orbitals that polarise easily, or a narrow gap, a start with opposed moments was tried too, and a triplet if that won, if the gap was narrow or, in r²SCAN+rVV10, if one atom had filled and empty levels close together. A molecule with a small gap was tried at other total moments. Other methods began from r²SCAN+rVV10's moments, and on a slab kept an open shell's total. The lowest state is given, and that search can miss a lower one. The values in HSE06-D3(BJ), rev-vdW-DF2 and RPBE are such single points on r²SCAN+rVV10's structures, and not those methods' own minima or saddles. RPBE has no dispersion term, so can put a state that dispersion binds, as it does a large adsorbed molecule, far too high. Short launches in RPBE start each run, seed its spins, and print the charges of r²SCAN+rVV10's orbitals, which they then hold still. Their energies and forces, of which VASP can warn, aren't used.", "search": "Paths were searched with the potential PET-MAD (PET-MAD-S 1.6, learned from r²SCAN without spin), with D3(BJ) added. From 3 choices of reacting atoms it relaxed 202 poses with the bonds half made, tried to climb from 32 of them to saddles, and drove the bonds from 20 other starts, and found 39 paths, repeats included. The choices were of these sorts: at the grafted Si, with the molecule's hydrogen going straight to the NHtBu; at the grafted Si, with the molecule's proton passed on by an OH bonded to one Si. A second learned potential made 160 further searches for saddles and relaxed 200 poses of the adsorbed gas. 5 of the lowest paths were then tried in DFT. The record gives one that runs downhill from the gas if there is one, and otherwise the lowest, preferring those without side reactions. Each saddle has a negative curvature in DFT, and was followed down on both sides. A lower path, or another reaction altogether, may exist. Any barrier between the gas and the path's start wasn't searched for in DFT.", "clusters": "A value “on a cluster” is the slab's in HSE06-D3(BJ), plus the named method's less HSE06-D3(BJ)'s on C7H25NO3Si2, which is cut from each structure around the reacting atoms, with H on its 4 cut bonds. A gas is its own cluster. Those runs are PySCF's, all-electron and scalar-relativistic (X2C), with density fitting and no counterpoise correction. The functionals are in x2c-TZVPPall with added diffuse functions, and the VV10 and rVV10 terms are evaluated on densities that were converged without them. Whatever the cluster leaves out, such as most of a molecule's binding by dispersion, stays the hybrid's. As a test of the cut, the change from r²SCAN+rVV10 to HSE06-D3(BJ) in the barrier differs by 0.01 eV between cluster and slab, or 1% of that value. In six other cases, ωB97M-V's values on a cluster lay a mean 0.07 eV (6%) from its values on the whole slab in our DFT code, mostly binding more, and 0.19 eV (25%) for one adsorption.", "zero_point_terms": "They are harmonic, from the vibrations of 14 atoms at and around the reacting bonds, with all the others held. Each is for r²SCAN+rVV10's own states, and needn't suit a method whose value is between others. None is given for a value whose free molecule isn't wholly among those atoms. DFT's are from central differences of 0.03 Å, which soften the turning of an X–H, so that a free H₂'s or HF's reads up to about 200i cm⁻¹. "}, "known_errors": ["This sort of step missed our check against measurements. Against 4 measured apparent activation energies, of silanes with silica's OH and of water with Al–CH₃, with zero-point terms added, r²SCAN+rVV10 was off by 0.27 eV on average (31% of their mean size), and too low in 2. On the same structures the error was 0.26 eV (30%) in HSE06-D3(BJ), 0.28 eV (33%) in rev-vdW-DF2, 0.48 eV (56%) in RPBE. Of 5 differences over 0.3 eV between those cases, r²SCAN+rVV10 had the right sign in 3, and was off by 0.45 eV (55%) on average. One reference was measured in supercritical CO₂, and one is our slope through two measured rates. No barrier of a metal precursor, or on a nitride, was checked. As a rough test of energies, one molecule's ligand exchanges in r²SCAN+rVV10 released this share of a whole cycle's measured heat, which includes the film's condensation: 72% for Al₂O₃. These checks, and any counts of repeated searches, are from calculations in our DFT code, another code. On our DFT code's structures for 81 cases, VASP's barriers and energies differed from that code's by a mean 0.016 eV in r²SCAN+rVV10 (1.4% of their mean size), by 0.009 eV or less in HSE06-D3(BJ) and RPBE (under 1%), and by 0.031 eV in rev-vdW-DF2 (3%). In the 38 quickest of 64 cases that were repeated whole, r²SCAN+rVV10's values differed by a median 0.013 eV (1%). But three of those searches ended with another path or site, and had values up to fourfold, or 1.5 eV, apart.", "In 97 random steps of this kind, searched with one potential, a second search with twice the tries found a path more than 0.1 eV lower, or one with no barrier, in 16, where barriers averaged 0.9 eV. Three slower ones hadn't ended, and neither search can find a mechanism that wasn't among its routes.", "In our DFT code, a finer k-mesh moved barriers and reaction energies by under 0.01 eV on average (under 1%), and by 0.17 eV at most.", "Energies are electronic ones, extrapolated to no smearing, with no zero-point, thermal or entropy terms and no spin–orbit coupling. They hold for this slab and coverage, and the slab's size wasn't varied for this case."], "doubts": ["Some of these results are doubtful; see the notes after them."], "reacting_bonds": {"site_and_mechanism": "at the grafted Si, with the molecule's proton passed on by an OH bonded to one Si", "bonds_to_form": ["Si112–O133", "H141–O98", "H101–N119"], "bonds_to_break": ["O133–H141", "O98–H101"], "bonds_free_to_break_or_stay": ["Si112–N119"]}, "outcome": "One saddle was found on the path.", "values": [{"quantity": "barrier", "definition": "The energy of the saddle less that of the adsorbed complex. The path itself starts 0.22 eV above the latter, and no barrier between those two was calculated.", "eV": {"r²SCAN+rVV10": 0.72, "HSE06-D3(BJ)": 0.82, "rev-vdW-DF2": 0.68, "RPBE": 1.08, "ωB97M-V on a cluster": 0.83}, "agreement": "The slab's 3 methods with dispersion span 0.14 eV, or 19% of r²SCAN+rVV10's value.", "zero_point_term_to_add_eV": {"r²SCAN+rVV10": -0.02}}, {"quantity": "saddle's energy from the gas", "definition": "The energy of the saddle less that of the reactants apart. It's negative where the saddle lies below the gas's level.", "eV": {"r²SCAN+rVV10": -0.2, "HSE06-D3(BJ)": -0.07, "rev-vdW-DF2": -0.16, "RPBE": 0.85, "ωB97M-V on a cluster": -0.07}, "agreement": "The slab's 3 methods with dispersion agree on the sign, and span 0.13 eV, or 65% of r²SCAN+rVV10's value. RPBE, without dispersion, has the opposite sign to r²SCAN+rVV10."}, {"quantity": "reverse barrier", "definition": "The energy of the saddle less that of the path's end.", "eV": {"r²SCAN+rVV10": 0.16, "HSE06-D3(BJ)": 0.19, "rev-vdW-DF2": 0.11, "RPBE": 0.24, "ωB97M-V on a cluster": 0.24}, "agreement": "The slab's 3 methods with dispersion span 0.08 eV, or 50% of r²SCAN+rVV10's value.", "zero_point_term_to_add_eV": {"r²SCAN+rVV10": -0.07}}, {"quantity": "adsorption energy", "definition": "The energy of the adsorbed complex less that of the reactants apart. It's negative where the gas binds, before it reacts. Only places near the reacting sites were searched.", "eV": {"r²SCAN+rVV10": -0.92, "HSE06-D3(BJ)": -0.89, "rev-vdW-DF2": -0.84, "RPBE": -0.23, "ωB97M-V on a cluster": -0.89}, "agreement": "The slab's 3 methods with dispersion agree on the sign, and span 0.08 eV, or 9% of r²SCAN+rVV10's value. RPBE, without dispersion, has the same sign as r²SCAN+rVV10."}, {"quantity": "reaction energy", "definition": "The energy of the products apart less that of the reactants apart. It's negative where the step releases energy. The surface after was relaxed from this path's end, and may not be in its lowest form.", "eV": {"r²SCAN+rVV10": -0.18, "HSE06-D3(BJ)": -0.11, "rev-vdW-DF2": -0.14, "RPBE": -0.37, "ωB97M-V on a cluster": -0.18}, "agreement": "The slab's 3 methods with dispersion agree on the sign, and span 0.07 eV, or 39% of r²SCAN+rVV10's value. RPBE, without dispersion, has the same sign as r²SCAN+rVV10."}, {"quantity": "reaction energy to the lowest product found", "definition": "The same equation's energy, to the lowest product of a separate search over sites and conformers, which a learned potential proposed and DFT relaxed. No path to that product was calculated. This case's series take this value. Its route or site, before it relaxed: at the grafted Si, with the molecule's hydrogen going straight to the NHtBu. In it Si112 is bonded to H114, H113, O104 and O133; O133 is bonded to C131 and Si112.", "eV": {"r²SCAN+rVV10": -0.34, "HSE06-D3(BJ)": -0.28, "rev-vdW-DF2": -0.3, "RPBE": -0.43}, "agreement": "The slab's 3 methods with dispersion agree on the sign, and span 0.06 eV, or 18% of r²SCAN+rVV10's value. RPBE, without dispersion, has the same sign as r²SCAN+rVV10."}, {"quantity": "reaction energy before anything leaves", "definition": "The energy of the path's end less that of the reactants apart.", "eV": {"r²SCAN+rVV10": -0.36, "HSE06-D3(BJ)": -0.26, "rev-vdW-DF2": -0.27, "RPBE": 0.6, "ωB97M-V on a cluster": -0.31}, "agreement": "The slab's 3 methods with dispersion agree on the sign, and span 0.10 eV, or 28% of r²SCAN+rVV10's value. RPBE, without dispersion, has the opposite sign to r²SCAN+rVV10."}, {"quantity": "desorption energy of what leaves", "definition": "The energy of the products apart less that of the path's end. It includes the surface's relaxation afterwards, and no barrier to it was searched for.", "eV": {"r²SCAN+rVV10": 0.18, "HSE06-D3(BJ)": 0.16, "rev-vdW-DF2": 0.13, "RPBE": -0.98, "ωB97M-V on a cluster": 0.12}, "agreement": "The slab's 3 methods with dispersion agree on the sign, and span 0.05 eV, or 28% of r²SCAN+rVV10's value. RPBE, without dispersion, has the opposite sign to r²SCAN+rVV10."}], "rate_constants": {"about": "log₁₀ of rates in s⁻¹ over one saddle at one site, by harmonic transition-state theory. Each takes its method's energies, and r²SCAN+rVV10's quantum vibrations of the atoms that the zero-point terms cover, with those under 50 cm⁻¹ raised to that. The spread is that of the methods with dispersion. It isn't the whole error, since tunnelling, other paths, anharmonic motion and the other atoms' entropy are left out. None is given where a barrier is too low for the theory, or from a molecule that the method binds by under 3kT. They haven't been checked against measurements, and aren't rates of growth or etching.", "tables": [{"of": "From the adsorbed complex over the saddle. The molecule can desorb instead, so this doesn't rank gases by how readily they react.", "rates": [{"celsius": 100, "log10_per_second": {"r²SCAN+rVV10": 2.8, "HSE06-D3(BJ)": 1.3, "rev-vdW-DF2": 3.2, "RPBE": -2.1, "ωB97M-V on a cluster": 1.3}, "spread_in_decades": 1.9}, {"celsius": 200, "log10_per_second": {"r²SCAN+rVV10": 4.7, "HSE06-D3(BJ)": 3.6, "rev-vdW-DF2": 5.1, "RPBE": 0.9, "ωB97M-V on a cluster": 3.5}, "spread_in_decades": 1.6}, {"celsius": 300, "log10_per_second": {"r²SCAN+rVV10": 6.0, "HSE06-D3(BJ)": 5.0, "rev-vdW-DF2": 6.3, "RPBE": 2.8, "ωB97M-V on a cluster": 5.0}, "spread_in_decades": 1.3}, {"celsius": 400, "log10_per_second": {"r²SCAN+rVV10": 6.9, "HSE06-D3(BJ)": 6.1, "rev-vdW-DF2": 7.1, "RPBE": 4.1, "ωB97M-V on a cluster": 6.0}, "spread_in_decades": 1.1}]}, {"of": "Backwards from the path's end over the saddle. The molecule can desorb instead, so this doesn't rank gases by how readily they react.", "rates": [{"celsius": 100, "log10_per_second": {"r²SCAN+rVV10": 11.4, "HSE06-D3(BJ)": null, "rev-vdW-DF2": null, "RPBE": null, "ωB97M-V on a cluster": null}}]}]}, "notes": ["HSE06-D3(BJ)'s exact exchange is on VASP's coarser grid (PRECFOCK = Fast). "], "states": {"about": "All of these are r²SCAN+rVV10's, unless a key names another method. An atom's number is its place in the cell, and a bonded neighbour is any atom within about 1.3 times the sum of the covalent radii, which at a saddle can be a mere contact. Energies count from the surface before the step, with any arriving gas far away. An imaginary wavenumber is from DFT's curvature along a direction that the optimiser's model gave, so its size is roughly a lower limit. Stiff vibrations are the harmonic ones above 1300 cm⁻¹, of the atoms around the reacting bonds alone. A slab's gap and edges are those of the whole thin slab at its k-points, surface states and underside included, so they aren't the material's own. Where a molecule has no bound empty level, its LUMO is a state of its box. The dipole is the whole cell's, and is positive where its positive end is on top. Bader's charges are from VASP's smooth valence density, in basins that critic2 found, and in tests lay up to 0.23 e from those of our DFT code (about 6% of Si's, and 10% of H's). ", "in_order": [{"state": "the surface before the step", "is": "a minimum", "lengths_Å": {"H101–N119": 1.69, "O98–H101": 1.02, "Si112–N119": 1.74}, "stiff_vibrations_per_cm": [1391, 2215, 2222, 2756, 3390], "bonded_neighbours_Å": {"O98": "H101 1.02, Si74 1.62", "H101": "O98 1.02", "Si112": "H113 1.48, H114 1.48, O104 1.63, N119 1.74", "N119": "H129 1.02, C116 1.49, Si112 1.74"}, "bader_charges_e": {"O98": -1.5, "H101": 0.64, "Si112": 2.9, "N119": -1.57}, "gap_eV": {"r²SCAN+rVV10": 5.27, "HSE06-D3(BJ)": 6.12}, "band_edges_from_the_vacuum_eV": {"r²SCAN+rVV10": {"highest_filled": -6.45, "lowest_empty": -1.18}, "HSE06-D3(BJ)": {"highest_filled": -7.12, "lowest_empty": -1.0}}, "dipole_e_Å": 0.27}, {"state": "the arriving gas", "is": "a molecule of C₃H₈O", "lengths_Å": {"O133–H141": 0.96}, "stiff_vibrations_per_cm": [1335, 1385, 2952, 3783], "bonded_neighbours_Å": {"O133": "H141 0.96, C131 1.43", "H141": "O133 0.96"}, "bader_charges_e": {"O133": -1.18, "H141": 0.61}, "homo_lumo_gap_eV": {"r²SCAN+rVV10": 6.25, "HSE06-D3(BJ)": 6.87}}, {"state": "the adsorbed complex", "is": "a minimum off the path, the lowest that was found with the gas whole, which may lie at another site", "energy_eV": -0.92, "lengths_Å": {"O133–H141": 0.98, "O133–H110": 1.72, "O133–H108": 1.77}, "bonded_neighbours_Å": {"H108": "O97 0.98", "H110": "O106 0.98", "O133": "H141 0.98, C131 1.45", "H141": "O133 0.98"}, "bader_charges_e": {"H108": 0.67, "H110": 0.7, "O133": -1.21, "H141": 0.66, "sum over the atoms from the gas": 0.05}, "gap_eV": {"r²SCAN+rVV10": 5.37, "HSE06-D3(BJ)": 6.14}, "dipole_e_Å": 0.61}, {"state": "the path's start", "is": "a minimum", "energy_eV": -0.7, "lengths_Å": {"Si112–O133": 3.46, "H141–O98": 1.79, "H101–N119": 1.65, "O133–H141": 0.98, "O98–H101": 1.03, "Si112–N119": 1.75}}, {"state": "the saddle", "is": "a saddle", "energy_eV": -0.2, "lengths_Å": {"Si112–O133": 2.1, "H141–O98": 1.31, "H101–N119": 1.05, "O133–H141": 1.11, "O98–H101": 1.77, "Si112–N119": 1.86}, "angles_deg": {"H141–O133–Si112": 108, "N119–Si112–O133": 86, "O133–H141–O98": 170, "H101–O98–H141": 73, "O98–H101–N119": 161, "Si112–N119–H101": 109}, "bonded_neighbours_Å": {"O98": "Si74 1.58", "H101": "N119 1.05", "Si112": "H113 1.48, H114 1.50, O104 1.63, O133 2.10, N119 1.86", "N119": "H129 1.03, H101 1.05, C116 1.52, Si112 1.86", "O133": "H141 1.11, C131 1.45, Si112 2.10", "H141": "O133 1.11"}, "bader_charges_e": {"O98": -1.53, "H101": 0.54, "Si112": 2.93, "N119": -1.46, "O133": -1.29, "H141": 0.67}, "gap_eV": {"r²SCAN+rVV10": 5.6, "HSE06-D3(BJ)": 6.39}, "dipole_e_Å": 0.61}, {"state": "the path's end", "is": "a minimum", "energy_eV": -0.36, "lengths_Å": {"Si112–O133": 1.8, "H141–O98": 1.0, "H101–N119": 1.02, "O133–H141": 1.61, "O98–H101": 2.12, "Si112–N119": 1.93}, "bonded_neighbours_Å": {"O98": "H141 1.00, Si74 1.61", "H101": "N119 1.02", "Si112": "H113 1.50, H114 1.52, O104 1.66, O133 1.80, N119 1.93", "N119": "H101 1.02, H129 1.03, C116 1.52, Si112 1.93", "O133": "C131 1.43, Si112 1.80", "H141": "O98 1.00"}, "bader_charges_e": {"O98": -1.55, "H101": 0.48, "Si112": 2.97, "N119": -1.39, "O133": -1.36, "H141": 0.71}, "gap_eV": {"r²SCAN+rVV10": 4.76, "HSE06-D3(BJ)": 5.54}, "dipole_e_Å": 0.32}, {"state": "the surface after the step", "is": "a minimum", "lengths_Å": {"Si112–O133": 1.67, "H141–O98": 0.97, "O133–H141": 1.9}, "stiff_vibrations_per_cm": [1303, 1372, 2229, 2248, 2974, 3609], "bonded_neighbours_Å": {"O98": "H141 0.97, Si74 1.61", "Si112": "H114 1.48, H113 1.48, O104 1.62, O133 1.67", "O133": "C131 1.47, Si112 1.67", "H141": "O98 0.97"}, "bader_charges_e": {"O98": -1.51, "Si112": 2.93, "O133": -1.38, "H141": 0.7}, "gap_eV": {"r²SCAN+rVV10": 6.45, "HSE06-D3(BJ)": 7.35}, "band_edges_from_the_vacuum_eV": {"r²SCAN+rVV10": {"highest_filled": -7.45, "lowest_empty": -0.99}, "HSE06-D3(BJ)": {"highest_filled": -8.2, "lowest_empty": -0.84}}, "dipole_e_Å": 0.44}, {"state": "the leaving gas", "is": "a molecule of C₄H₁₁N", "lengths_Å": {"H101–N119": 1.02}, "stiff_vibrations_per_cm": [1638, 3433, 3514], "bonded_neighbours_Å": {"H101": "N119 1.02", "N119": "H129 1.02, H101 1.02, C116 1.47"}, "bader_charges_e": {"H101": 0.4, "N119": -1.18}, "homo_lumo_gap_eV": {"r²SCAN+rVV10": 5.46, "HSE06-D3(BJ)": 5.94}}]}, "structures": {"about": "Positions in Å of the reacting groups and the atoms that hold them, with the vacuum along +z. The slab is periodic in its plane, so two bonded atoms may be printed a cell apart. The minima and saddles are r²SCAN+rVV10's."}, "notes_on_the_results": {"doubts": ["At the path's end what is to leave is still bonded to an overfull atom (Si112–N119). No sound way on from there was found, so a higher saddle may follow."]}, "run_times": ["search for the lowest product with the learned potential PET-MAD and D3(BJ), 2 runs (141 to 145 atoms): 955 to 1,073 s each on 16 vCPUs (AMD EPYC).", "first guesses at the step's saddles with the learned potential PET-MAD and D3(BJ), 2 runs (141 to 145 atoms): 456 to 638 s each on 16 vCPUs (AMD EPYC).", "relaxations with a learned potential, and not DFT, 3 runs (125 to 141 atoms): 20 to 52 s each on one shared H100.", "checks of the proposed structures with the learned potential PET-MAD and D3(BJ), 3 runs (141 to 145 atoms): 67 to 297 s each on 8 vCPUs (AMD EPYC).", "search for the step's paths with the learned potential PET-MAD and D3(BJ) (141 atoms): 5,378 s on 16 vCPUs (AMD EPYC).", "searches for saddles and their ends with a learned potential, and not DFT, 3 runs (141 atoms): 24 to 136 s each on one shared H100.", "single points of a molecule or a capped cluster in HSE06-D3(BJ), ωB97M-V, r²SCAN+rVV10, in a triple-zeta basis, in PySCF, 4 runs (12 to 26 atoms): 50 to 192 s each on 8 vCPUs (AMD EPYC).", "single points of a molecule or a capped cluster in HSE06-D3(BJ), ωB97M-V, r²SCAN+rVV10, in a triple-zeta basis, in PySCF, 3 runs (38 atoms): 302 to 466 s each on 16 vCPUs (AMD EPYC, Intel Xeon)."]}